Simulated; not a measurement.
{"guest": "Ti", "face": "TaSi₂(10-12)", "about": "Ti in place of Si, from the face inwards. That bears on whether it gathers at the face of a growing film of TaSi2, or is buried in it. The face was cut from the crystal with a = 4.80, c = 6.59 Å, with Si outermost.", "method": "Plane-wave PAW DFT in VASP 6.6.1, with its usual datasets at 450 eV. rev-vdW-DF2 made the structures, from the proposals of the learned potential PET-MAD. RPBE, BEEF-vdW and r²SCAN+rVV10 are single points on those, with all lengths scaled to each one's own lattice. The face is an ideal one, in a small cell with no other defect, and energies are electronic unless they say otherwise. The slab is Ta24Si52, 10.2 Å thick with its lowest 24 atoms held, in a cell of 1.02 nm² by 23.9 Å. Its k-mesh is 2×2 shifted for structures and 4×3 shifted for energies, which are extrapolated from a Gaussian smearing of 0.2 eV, and have a dipole correction. The slab's runs have no spin, and each state was tested for a magnet from one start in rev-vdW-DF2. As the clean slab relaxed, an atom moved by 0.37 Å from the ideal cut. Against rev-vdW-DF2's, lengths are +0.6% in RPBE, +0.0% in BEEF-vdW, -0.5% in r²SCAN+rVV10. The guest is counted from solid Ti, and the atom that it replaces from solid Si, which needn't be in equilibrium with this compound.", "search": "One Si atom was replaced in each of 4 of its planes. At each site, PET-MAD relaxed 32 starts up to 1.5 Å off the site, and DFT the lowest one or two that stayed within 2.4 Å of it and left the other atoms on theirs. Any structure in which whole planes of the film had slid was set aside, even if lower, since these values are for the unfaulted film. The guest may be lower between the atoms, on top of the face, or where a neighbour has filled the site, none of which is sought here, and nor is any barrier.", "known_errors": ["Our check against measurements, mostly quoted ones, had only lone atoms in pure metals, with no halogen and only two on a lattice site. It added the interstitials' zero-point energies. For the deepest H's energy against the enthalpy of solution in the bulk, in 14 cases (H), rev-vdW-DF2 was off by a mean 0.11 eV (24% of their mean size), and by 21% in the changes between them, which met our mark. The first figure is 42% in RPBE, 52% in BEEF-vdW and 23% in r²SCAN+rVV10. For the face's state against the deepest, beside the enthalpy of segregation, in 15 cases (C, S, Si and H), rev-vdW-DF2 was off by a mean 0.29 eV (23% of their mean size), and by 56% in the changes between them, which missed our mark. The first figure is 25% in RPBE, 25% in BEEF-vdW and 30% in r²SCAN+rVV10. Those on a lattice site were off by 0.70 eV (50%) and 0.75 eV (79%), against measurements that we had marked beforehand as weak.", "In random samples, the differences between a case's states and tops moved by a mean 0.01 eV (1% of their mean size) and at most 0.10 eV, in 174 cases, with two more k-points each way in rev-vdW-DF2. Lone atoms' formation energies then moved by a mean 0.01 eV (1% of their mean size) and at most 0.14 eV, in 171 cases. The Bader charges' grid wasn't tested.", "Our DFT code, a second code with its own datasets, differed on the energies between states and tops by a mean 0.02 eV (1% of their mean size) and at most 0.14 eV, in 122 cases, and in r²SCAN+rVV10 by a mean 0.02 eV (1% of their mean size) and at most 0.15 eV, in 122 cases. It didn't repeat the formation energies.", "On lattice sites, a larger slab moved those differences in rev-vdW-DF2 by a mean 0.11 eV (13% of their mean size) and at most 0.53 eV, in 18 cases, and the formation energies by a mean 0.09 eV (5% of their mean size) and at most 0.59 eV, in 20 cases.", "Between the atoms, a larger slab moved those differences in rev-vdW-DF2 by a mean 0.08 eV (4% of their mean size) and at most 0.37 eV, in 9 cases, and the formation energies by a mean 0.05 eV (4% of their mean size) and at most 0.20 eV, in 9 cases.", "With three times the starts, on the same potential, 1 of 119 states and 1 of 15 tops were new or over 0.05 eV lower."], "sites": [{"site_under_the_outermost_atoms_Å": 0.0, "the_guest_lies": "in the site", "formation_energy_eV": {"rev-vdW-DF2": 1.19, "RPBE": 1.17, "BEEF-vdW": 1.17, "r²SCAN+rVV10": 1.27, "range": "0.10 eV, 8% of their mean size", "signs": "agree"}, "energy_over_that_at_4.2_Å_eV": {"rev-vdW-DF2": 0.27, "RPBE": 0.22, "BEEF-vdW": 0.19, "r²SCAN+rVV10": 0.34, "range": "0.15 eV, 59% of their mean size", "signs": "agree"}, "in_rev-vdW-DF2": {"move_off_the_site_Å": 0.69, "height_over_the_clean_face's_outermost_atoms_Å": 0.31, "nearest_neighbours_Å": {"Si": [2.51, 2.71, 2.92], "Ta": [2.67, 2.77, 3.26]}, "bader_charge_e": 0.78, "largest_move_of_a_film_atom_Å": 0.21, "it_and_its_neighbours_Å": "Ti 0.00 0.00 0.31; Si -0.83 -0.48 -2.01; Ta 1.57 -1.50 -1.25; Si -0.80 -2.51 -0.30; Ta -2.09 1.41 -0.82; Si 0.33 2.43 -1.28; Ta 2.74 1.37 -0.78"}}, {"site_under_the_outermost_atoms_Å": 0.4, "the_guest_lies": "in the site", "formation_energy_eV": {"rev-vdW-DF2": 0.92, "RPBE": 0.88, "BEEF-vdW": 0.87, "r²SCAN+rVV10": 0.91, "range": "0.05 eV, 6% of their mean size", "signs": "agree"}, "energy_over_that_at_4.2_Å_eV": {"rev-vdW-DF2": 0.0, "RPBE": -0.07, "BEEF-vdW": -0.1, "r²SCAN+rVV10": -0.02, "range": "0.10 eV, of values near zero", "signs": "too near zero to tell"}, "in_rev-vdW-DF2": {"move_off_the_site_Å": 0.3, "height_over_the_clean_face's_outermost_atoms_Å": -0.1, "nearest_neighbours_Å": {"Si": [2.6, 2.68, 2.89, 3.16], "Ta": [2.75, 2.85, 3.02]}, "bader_charge_e": 0.85, "largest_move_of_a_film_atom_Å": 0.29, "it_and_its_neighbours_Å": "Ti 0.00 0.00 -0.10; Si 0.94 -0.86 -2.36; Si -0.19 1.97 -1.91; Ta 2.25 1.07 -1.28; Ta -1.46 -1.95 -1.58; Si 0.94 -2.69 -0.56; Ta -2.60 1.04 -1.24; Si 1.01 2.99 0.02"}}, {"site_under_the_outermost_atoms_Å": 1.9, "the_guest_lies": "in the site", "formation_energy_eV": {"rev-vdW-DF2": 0.96, "RPBE": 1.02, "BEEF-vdW": 1.03, "r²SCAN+rVV10": 1.0, "range": "0.07 eV, 7% of their mean size", "signs": "agree"}, "energy_over_that_at_4.2_Å_eV": {"rev-vdW-DF2": 0.04, "RPBE": 0.07, "BEEF-vdW": 0.05, "r²SCAN+rVV10": 0.07, "range": "0.03 eV, of values near zero", "signs": "agree"}, "in_rev-vdW-DF2": {"move_off_the_site_Å": 0.2, "height_over_the_clean_face's_outermost_atoms_Å": -2.03, "nearest_neighbours_Å": {"Si": [2.62, 2.62, 2.63, 2.73, 2.74, 3.16], "Ta": [2.63, 2.7, 2.79, 2.8, 2.81]}, "bader_charge_e": 0.98, "largest_move_of_a_film_atom_Å": 0.16, "it_and_its_neighbours_Å": "Ti 0.00 0.00 -2.03; Si -1.13 -2.00 -3.29; Si 1.21 0.97 0.08; Si 0.01 -2.06 -0.40; Ta -1.21 1.88 -0.65; Ta 1.27 -0.94 -4.22; Si 2.35 1.07 -2.91; Si -2.37 1.09 -2.86; Ta -2.40 -1.14 -1.19; Ta 2.43 -1.08 -1.15; Ta 0.02 2.21 -3.77; Si -1.19 0.19 -4.96"}}, {"site_under_the_outermost_atoms_Å": 4.2, "the_guest_lies": "in the site", "formation_energy_eV": {"rev-vdW-DF2": 0.92, "RPBE": 0.95, "BEEF-vdW": 0.97, "r²SCAN+rVV10": 0.94, "range": "0.05 eV, 5% of their mean size", "signs": "agree"}, "in_rev-vdW-DF2": {"move_off_the_site_Å": 0.19, "height_over_the_clean_face's_outermost_atoms_Å": -4.04, "nearest_neighbours_Å": {"Si": [2.63, 2.64, 2.66, 2.74, 2.76, 3.16, 3.18], "Ta": [2.7, 2.72, 2.77, 2.81, 2.88]}, "bader_charge_e": 1.02, "largest_move_of_a_film_atom_Å": 0.22, "it_and_its_neighbours_Å": "Ti 0.00 0.00 -4.04; Si 0.14 2.50 -3.23; Si 1.28 -1.79 -5.50; Si 0.00 -2.08 -2.39; Ta 0.06 0.37 -1.37; Ta -1.14 -0.80 -6.38; Si -2.34 1.08 -4.97; Si 2.37 1.09 -4.96; Ta -2.42 -1.06 -3.24; Ta 2.48 -1.07 -3.29; Ta 0.07 2.23 -5.86; Si -1.11 -2.92 -4.57; Si -2.28 1.41 -2.33"}}], "run_times": ["rev-vdW-DF2 single points on a crystal at several volumes in VASP, 3 runs (2 to 9 atoms): 395 to 716 s each on 16 vCPUs (AMD EPYC).", "RPBE single points on a crystal at several volumes in VASP, 3 runs (2 to 9 atoms): 23 to 119 s each on 16 vCPUs (AMD EPYC).", "BEEF-vdW single points on a crystal at several volumes in VASP, 3 runs (2 to 9 atoms): 395 to 758 s each on 16 vCPUs (AMD EPYC).", "r²SCAN+rVV10 single points on a crystal at several volumes in VASP, 3 runs (2 to 9 atoms): 160 to 454 s each on 16 vCPUs (AMD EPYC).", "a search with the learned potential PET-MAD, 5 runs (76 atoms): 57 to 80 s each on 16 vCPUs (AMD EPYC, Intel Xeon).", "rev-vdW-DF2 relaxation of a slab in VASP, with the learned potential PET-MAD choosing the steps, 6 runs (76 atoms): 415 to 807 s each on 16 vCPUs (AMD EPYC, Intel Xeon).", "rev-vdW-DF2 single point on a slab in VASP, with Bader's charges by critic2, 5 runs (76 atoms): 409 to 724 s each on 16 vCPUs (AMD EPYC, Intel Xeon).", "RPBE, BEEF-vdW and r²SCAN+rVV10 single points on a slab in VASP, 5 runs (76 atoms): 2,085 to 3,190 s each on 16 vCPUs (AMD EPYC, Intel Xeon).", "rev-vdW-DF2 test for spin in VASP, 5 runs (76 atoms): 666 to 1,271 s each on 16 vCPUs (AMD EPYC, Intel Xeon)."]}